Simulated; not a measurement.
{"formula": "MgTi2O4", "space_group": "P1", "property": "electric field gradients and quadrupole couplings", "method": {"name": "r²SCAN+U (U = 1.4 eV on Ti)", "program": "dft", "known_error": "In our tests on 74 crystals, none a known magnet or with a U, 83 quadrupole couplings lay typically 10% from the measured ones, but small ones can be far off, and in four salts with nearly degenerate d orbitals Fe's Mössbauer splittings were mostly 1.6 to 3 times too large."}, "notes": ["The gradients are for atoms at rest. Vzz is the tensor's principal value of largest size. A coupling is the size of eQVzz/h, for the isotope's tabulated quadrupole moment Q (Stone, IAEA, INDC(NDS)-0833, 2021). A site's number counts its element's sites in the structure's order.", "The gradients are those of the magnetic state, whose order, uneven filling of the orbitals or slight distortion can give a site a gradient or an asymmetry that the structure's symmetry forbids. Where it makes a site's atoms differ, the largest is given. An NQR line leaves out the hyperfine field of that order, which would split it.", "The remaining notes are on the crystal's structure and ground state.", "r²SCAN+U can choose the wrong magnetic order, or give one to a crystal that really has none.", "A U can give moments to a compound with one d electron that really has none, as it does the metal SrVO₃, and VO₂, whose ions really pair.", "With a U, an order of the d orbitals can distort a crystal far more than it really does."], "caution": "Some of these results are doubtful; see the notes after them.", "values": {"sites": {"Mg1": {"Vzz_1e21_V_per_m2": -0.41, "asymmetry": 0.38, "isotope": "25Mg", "quadrupole_coupling_size_MHz": 1.96, "highest_NQR_line_MHz": 0.574}, "Mg2": {"Vzz_1e21_V_per_m2": -0.34, "asymmetry": 0.63, "isotope": "25Mg", "quadrupole_coupling_size_MHz": 1.61, "highest_NQR_line_MHz": 0.454}, "Ti1": {"Vzz_1e21_V_per_m2": 4.75, "asymmetry": 0.39, "Vzz_axis": "at 25° to its shortest bond (to O)", "isotope": "49Ti", "quadrupole_coupling_size_MHz": 28.4, "highest_NQR_line_MHz": 5.99}, "Ti2": {"Vzz_1e21_V_per_m2": 4.25, "asymmetry": 0.19, "Vzz_axis": "at 18° to its shortest bond (to O)", "isotope": "49Ti", "quadrupole_coupling_size_MHz": 25.4, "highest_NQR_line_MHz": 5.42}, "Ti3": {"Vzz_1e21_V_per_m2": 7.22, "asymmetry": 0.07, "Vzz_axis": "at 54° to its shortest bond (to O)", "isotope": "49Ti", "quadrupole_coupling_size_MHz": 43.2, "highest_NQR_line_MHz": 9.24}, "Ti4": {"Vzz_1e21_V_per_m2": 4.24, "asymmetry": 0.08, "Vzz_axis": "at 15° to its shortest bond (to O)", "isotope": "49Ti", "quadrupole_coupling_size_MHz": 25.3, "highest_NQR_line_MHz": 5.42}, "O1": {"Vzz_1e21_V_per_m2": 1.11, "asymmetry": 0.61, "isotope": "17O", "quadrupole_coupling_size_MHz": 0.684, "highest_NQR_line_MHz": 0.193}, "O2": {"Vzz_1e21_V_per_m2": 0.084, "asymmetry": 0.88, "isotope": "17O", "quadrupole_coupling_size_MHz": 0.052, "highest_NQR_line_MHz": 0.014}, "O3": {"Vzz_1e21_V_per_m2": 1.14, "asymmetry": 0.74, "isotope": "17O", "quadrupole_coupling_size_MHz": 0.703, "highest_NQR_line_MHz": 0.194}, "O4": {"Vzz_1e21_V_per_m2": -1.71, "asymmetry": 0.67, "isotope": "17O", "quadrupole_coupling_size_MHz": 1.06, "highest_NQR_line_MHz": 0.295}, "O5": {"Vzz_1e21_V_per_m2": 1.13, "asymmetry": 0.66, "isotope": "17O", "quadrupole_coupling_size_MHz": 0.702, "highest_NQR_line_MHz": 0.196}, "O6": {"Vzz_1e21_V_per_m2": 1.65, "asymmetry": 0.7, "isotope": "17O", "quadrupole_coupling_size_MHz": 1.02, "highest_NQR_line_MHz": 0.283}, "O7": {"Vzz_1e21_V_per_m2": 1.3, "asymmetry": 1.0, "isotope": "17O", "quadrupole_coupling_size_MHz": 0.805, "highest_NQR_line_MHz": 0.213}, "O8": {"Vzz_1e21_V_per_m2": 1.56, "asymmetry": 0.59, "isotope": "17O", "quadrupole_coupling_size_MHz": 0.965, "highest_NQR_line_MHz": 0.273}}}, "structure": {"cell": {"a": 5.978, "b": 6.022, "c": 6.052, "alpha": 60.43, "beta": 60.41, "gamma": 89.93}, "sites": [["Mg", "1a", 0, 0, 0], ["Mg", "1a", 0.3772, 0.1293, 0.247], ["Ti", "1a", 0.372, 0.6332, 0.7438], ["Ti", "1a", 0.3775, 0.6328, 0.2515], ["Ti", "1a", 0.7534, 0.2597, 0.4931], ["Ti", "1a", 0.8859, 0.6341, 0.7364], ["O", "1a", 0.1169, 0.8628, 0.2843], ["O", "1a", 0.1356, 0.3965, 0.7301], ["O", "1a", 0.1462, 0.8704, 0.7291], ["O", "1a", 0.1522, 0.3976, 0.2297], ["O", "1a", 0.5986, 0.8616, 0.2626], ["O", "1a", 0.6088, 0.3853, 0.7651], ["O", "1a", 0.6186, 0.8668, 0.7636], ["O", "1a", 0.6399, 0.3967, 0.2085]], "relaxed_in": "r²SCAN+U (U = 1.4 eV on Ti)", "starting_structure": "a calculated one from the Materials Project"}, "ground_state": {"method": "r²SCAN+U", "program": "dft", "energy_above_hull_meV_per_atom": 32, "magnetic_order": "antiferromagnetic"}, "notes_on_the_results": {"notes": ["Where the asymmetry is near 1, Vzz's sign and axis say little.", "The remaining notes are on the crystal's structure and ground state.", "The crystal's relaxation began in space group R3m with 14 atoms in the primitive cell, and didn't keep that symmetry.", "The crystal lies 32 meV per atom above another structure of this formula, one from the Materials Project in space group P4_1.", "The electrons with a U may settle in several states, and this is the lowest that a search found in this cell."]}, "run_times": {"this_property": ["r²SCAN+U single point with electric field gradients (28 atoms, 126 k-points, spin-polarised): 1.8 min on 16 vCPUs (AMD EPYC)."]}}